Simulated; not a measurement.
{"formula": "BaSn2O3", "space_group": "C2/c", "property": "electric field gradients and quadrupole couplings", "method": {"name": "r²SCAN", "program": "dft", "known_error": "In our tests on 74 crystals, 83 quadrupole couplings of various elements lay typically 10% from the measured ones, and within 25% four times in five, though small ones can be far off."}, "notes": ["The gradients are for atoms at rest. Vzz is the tensor's principal value of largest size. A coupling is the size of eQVzz/h, for the isotope's tabulated quadrupole moment Q (Stone, IAEA, INDC(NDS)-0833, 2021). A site's number counts its element's sites in the structure's order.", "Spin–orbit coupling is left out, which can move the gradients at and beside Sn. In our tests it moved some heavy elements' by next to nothing, and Bi's in Bi₂Se₃ by over half.", "The remaining notes are on the crystal's structure and ground state.", "The gap in r²SCAN is typically 20 to 30% too narrow, by our tests."], "structure": {"cell": {"a": 5.69, "b": 10.822, "c": 8.15, "beta": 90.79}, "sites": [["Ba", "4e", 0, 0.0126, 0.25], ["Sn", "8f", 0.0063, 0.3238, 0.5065], ["O", "4e", 0, 0.6283, 0.25], ["O", "8f", 0.1341, 0.1419, 0.5191]], "relaxed_in": "r²SCAN", "starting_structure": "a calculated one from the Open Quantum Materials Database"}, "values": {"sites": {"Ba": {"Vzz_1e21_V_per_m2": -14.7, "asymmetry": 0.72, "isotope": "137Ba", "quadrupole_coupling_size_MHz": 84.1, "highest_NQR_line_MHz": 45.6}, "Sn": {"Vzz_1e21_V_per_m2": -25.5, "asymmetry": 0.43}, "O1": {"Vzz_1e21_V_per_m2": 8.16, "asymmetry": 0.24, "Vzz_axis": "along c", "isotope": "17O", "quadrupole_coupling_size_MHz": 5.05, "highest_NQR_line_MHz": 1.5}, "O2": {"Vzz_1e21_V_per_m2": 5.59, "asymmetry": 0.63, "Vzz_axis": "at 42° to its shortest bond (to Sn)", "isotope": "17O", "quadrupole_coupling_size_MHz": 3.46, "highest_NQR_line_MHz": 0.974}}}, "ground_state": {"method": "r²SCAN", "program": "dft", "energy_above_hull_meV_per_atom": 83, "magnetic_order": "none"}, "notes_on_the_results": {"notes": ["By Löwdin's projections, O1's p orbital along the axis of Vzz holds 1.51 electrons, and the two across it 1.77 each on average; O2's p orbital along the axis of Vzz holds 1.57 electrons, and the two across it 1.73 each on average. These counts move charge from anions to cations, so they compare only between sites with like neighbours, and to about 0.03 electron. In our tests such counts followed large changes of a gradient, but not always those of about 10%.", "The remaining notes are on the crystal's structure and ground state.", "The crystal's relaxation began in space group P-1 with 12 atoms in the primitive cell, and ended within 0.03 Å of the higher symmetry of space group C2/c."]}, "run_times": {"this_property": ["r²SCAN single point with electric field gradients (12 atoms, 168 k-points): 8 s on 16 vCPUs (AMD EPYC).", "r²SCAN single point (12 atoms, 168 k-points): 12 s on 16 vCPUs (AMD EPYC).", "Together these used 5.3 vCPU-minutes."]}}